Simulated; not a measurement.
{"formula": "ReBrCl6", "space_group": "C2/c", "property": "relaxed structure and formation energy", "method": {"name": "r²SCAN+rVV10", "program": "dft", "known_error": "On crystals of molecules or chains in our tests, it missed measured formation enthalpies by 0.07 eV per atom and volumes by 3% on average. Its competing phases and elements may have used any of our builds. Put on one zero, their energies agreed within 0.13 meV per atom in nine of ten, but about one magnetic run in fifty ended in another state."}, "notes": ["The values with spin–orbit coupling rest on a further run, with no atom moved and the spins started along c. All the others leave it out.", "The hull is built from a list of measured and predicted phases of these elements, in the same method. Most of those were relaxed by a learned potential and then loosely by DFT, which in a few left the potential's cell as it was.", "In our tests the cohesive energies of 22 transition metals missed by 0.4 eV per atom on average, and a compound carries its elements' errors in proportion.", "A label such as Cl1 counts that element's sites, in the structure's order.", "The formation energy is relative to hcp Re, solid Br₂ and Cl₂ molecules.", "Our list of phases has no other structure of this formula, so none was compared.", "Its gap is called direct or indirect in the zone of the magnetic cell, which is twice as large as the crystal's primitive cell and folds its bands.", "Without a U, the gap in r²SCAN+rVV10 of a compound with moments on an open d shell can be several times too narrow.", "The magnetic orders were compared without spin–orbit coupling, which is strong on Re, and can change which is lowest.", "r²SCAN+rVV10 can choose the wrong magnetic order, or give one to a crystal that really has none."], "caution": "Some of these results are doubtful; see the notes after them.", "structure": {"cell": {"a": 12.561, "b": 6.776, "c": 10.534, "beta": 108.72}, "sites": [["Re", "4c", 0.25, 0.25, 0], ["Br", "4e", 0, 0.4627, 0.25], ["Cl", "8f", 0.0919, 0.063, 0.9155], ["Cl", "8f", 0.1386, 0.4575, 0.4698], ["Cl", "8f", 0.2382, 0.2163, 0.21]], "relaxed_in": "r²SCAN+rVV10", "before_relaxation": {"source": "a calculated one from the Alexandria database", "space_group": "C2/c", "cell": {"a": 13.593, "b": 7.419, "c": 11.571, "beta": 111.03}, "sites": [["Re", "4c", 0.25, 0.25, 0], ["Br", "4e", 0, 0.5048, 0.25], ["Cl", "8f", 0.1097, 0.0581, 0.9164], ["Cl", "8f", 0.1338, 0.494, 0.456], ["Cl", "8f", 0.234, 0.2238, 0.1899]]}}, "values": {"formation_energy_eV_per_atom": -0.66, "energy_above_hull_meV_per_atom": 47, "cohesive_energy_eV_per_atom": 2.83, "band_gap_eV": 0.28, "gap_is_direct": false, "least_direct_gap_eV": 0.34, "density_g_per_cm3": 3.75, "volume_Å3_per_atom": 26.53, "magnetic_order": "antiferromagnetic", "kind_of_order_is_decided_in_this_method": true, "net_moment_μB_per_formula_unit": 0.0, "formation_energy_with_spin_orbit_eV_per_atom": -0.658, "band_gap_with_spin_orbit_eV": 0.3, "dimensions_of_bonding": 1, "is_polar": false, "nearest_neighbours_Å": {"Re–Cl": 2.28, "Br–Cl": 2.41}, "neighbours": {"Re": "6 Cl (4 at 2.28 and 2 at 2.39 Å) [ReCl₆ octahedron]", "Br": "2 Cl at 2.41 Å (178° apart)", "Cl1": "1 Re at 2.28 Å", "Cl2": "1 Re at 2.39 Å and 1 Br at 2.41 Å (Re–Cl–Br 109°)", "Cl3": "1 Re at 2.28 Å"}, "lowest_mixture_of_other_formulas": [{"formula": "ReCl6", "space_group": "R-3", "share_of_atoms": 0.875, "formation_energy_eV_per_atom": -0.808, "structure_is_from": "the Materials Project"}, {"formula": "Br2", "share_of_atoms": 0.125}], "energy_above_that_mixture_meV_per_atom": 47}, "notes_on_the_results": {"notes": ["DFT reaches this structure both by itself and after a learned potential has taken the relaxation's first steps. No distortion of lower symmetry was looked for, except any that an order of spins or orbitals brings, so the crystal may be unstable against one.", "The strongest bonds, judged by their lengths, form chains, and the shortest contact between those is Cl–Cl at 3.44 Å.", "In its magnetic order, a distortion shifts atoms by up to 0.01 Å, which is averaged out in the structure that is given.", "Spin–orbit coupling changes the gap by at most a third, and on average narrows the direct gaps by under a third of the least one, so the bands are taken not to be inverted by it."]}, "run_times": {"relaxation_and_ground_state": ["The learned potential PET-MAD, first guess at the structure, which DFT may not use (16 atoms): 11 s on 4 vCPUs (AMD EPYC).", "r²SCAN+rVV10 single point, 20 runs (spin-polarised): from 10 s (16 atoms, 30 k-points, light settings) to 40 s (32 atoms, 24 k-points, light settings) on 16 vCPUs (Intel Xeon), summing to 6.6 min.", "r²SCAN+rVV10 single point, 2 runs (16 atoms): 10 s (30 k-points, light settings) and 36 s (18 k-points, spin-polarised) on 4 vCPUs (Intel Xeon).", "r²SCAN+rVV10 relaxation, 7 runs (spin-polarised): from 10 s (16 atoms, 30 k-points, 2 steps) to 2.7 min (32 atoms, 24 k-points, 8 steps) on 16 vCPUs (Intel Xeon), summing to 6.2 min.", "r²SCAN+rVV10 single point with band energies, 4 runs (32 atoms, spin-polarised): from 60 s (18 k-points, bands at 12 k-points) to 3.2 min (54 k-points, bands at 113 k-points) on 16 vCPUs (Intel Xeon), summing to 8.0 min.", "r²SCAN+rVV10+SOC single point with band energies, 2 runs (32 atoms, 18 k-points): 1.9 min (bands at 12 k-points) and 3.6 min (with a search for the band edges over many further k-points) on 16 vCPUs (Intel Xeon).", "Together these used 7.1 vCPU-hours."]}}